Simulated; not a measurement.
{"formula": "ZnNi2O4", "space_group": "I4_1/a", "property": "effective masses", "method": {"name": "r²SCAN+U without spin–orbit coupling or phonons, as the bare bands' conductivity masses, averaged over each edge's carriers at 300 K", "program": "The DFT code and BoltzTraP2 26.3.1", "known_error": "We have no test on magnets, whose masses depend strongly on the functional and the U."}, "notes": ["A carrier's mass is the harmonic mean over directions.", "The distance to the next band is the least at one k-point, among the states within 0.1 eV of the edge.", "A density-of-states mass is that of one band with both spins which would hold as many carriers.", "The moments are held in their order, which a real crystal may have lost at 300 K. Another order, even of nearly the same energy, can halve or double a heavy mass.", "These masses can depend strongly on the U, and with the same U two codes differed by a quarter in one of our tests. Real carriers in such a crystal may hop as small polarons, which are left out.", "Coordinates of k are in the reciprocal axes of the conventional cell.", "The remaining notes are on the crystal's structure and ground state.", "In our tests on oxides, the gap in r²SCAN with a U missed measured ones by 0.5 eV on average, and was about as often too wide as too narrow.", "r²SCAN+U can choose the wrong magnetic order, or give one to a crystal that really has none."], "caution": "Some of these results are doubtful; see the notes after them.", "values": {"electron_mass_mₑ": 1.1, "electron_masses_by_direction_mₑ": {"in the ab plane": 0.93, "along c": 2.1}, "electron_density_of_states_mass_mₑ": 1.8, "effective_density_of_conduction_states_at_300_K_per_cm3": 6e+19, "conduction_bottom_at": "near k = (0.69, 0.23, 0.01)", "distance_to_the_next_conduction_band_of_its_spin_eV": 0.01, "distance_to_the_conduction_bottom_of_the_other_spin_eV": 1.53, "hole_mass_mₑ": 1.8, "hole_masses_by_direction_mₑ": {"in the ab plane": 1.8, "along c": 1.7}, "hole_density_of_states_mass_mₑ": 1.8, "effective_density_of_valence_states_at_300_K_per_cm3": 6.3e+19, "valence_top_at": "Γ", "distance_to_the_next_valence_band_of_its_spin_eV": 0.0, "distance_to_the_valence_top_of_the_other_spin_eV": 1.07}, "structure": {"origin_choice": 2, "cell": {"a": 5.861, "c": 8.013}, "sites": [["Zn", "4a", 0, 0.25, 0.125], ["Ni", "8d", 0, 0, 0.5], ["O", "16f", 0.0225, 0.0224, 0.7356]], "relaxed_in": "r²SCAN+U (U = 2.4 eV on Ni)", "starting_structure": "a calculated one from the Materials Project"}, "ground_state": {"method": "r²SCAN+U", "program": "dft", "energy_above_hull_meV_per_atom": 0, "magnetic_order": "ferromagnetic"}, "notes_on_the_results": {"notes": ["The gap of these bands, 0.19 eV, is well under HSE06's, 1.72, but HSE06 can overstate the gaps of such compounds, so either may be the nearer.", "The real crystal may be a metal, without these band edges.", "The remaining notes are on the crystal's structure and ground state.", "The crystal's relaxation began in space group P-1 with 14 atoms in the primitive cell, and ended within 0.03 Å of the higher symmetry of space group I4_1/a."]}, "run_times": {"this_property": ["r²SCAN+U single point with band energies, 6 runs (14 atoms, 7×7×7 k-mesh, spin-polarised): from 16 s (bands at 1 k-point) to 48 s (bands at 295 k-points) on 16 vCPUs (AMD EPYC), summing to 3.6 min.", "BoltzTraP2, band interpolation and Boltzmann transport (14 atoms, 8 bands, 683 irreducible k-points): 14 s on 4 vCPUs (AMD EPYC).", "Together these used 59 vCPU-minutes."]}}